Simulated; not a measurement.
{"formula": "PbAcTaO6", "space_group": "P-31c", "property": "band gap", "method": {"name": "HSE06, without phonons or spin–orbit coupling, but for the values that name the coupling", "program": "dft", "known_error": "In our tests on 25 oxides of early transition metals to which it gave 2 to 4 eV, HSE06 missed the measured gap, mostly an edge of absorption, by 0.4 eV on average, and was usually too wide."}, "notes": ["The change that spin–orbit coupling makes to the gap is from HSE06 made self-consistent with it."], "values": {"band_gap_eV": 3.51, "gap_type": "direct", "valence_top_at": "Γ", "conduction_bottom_at": "Γ", "least_direct_gap_eV": 3.51, "band_gap_with_spin_orbit_eV": 3.47, "least_direct_gap_with_spin_orbit_eV": 3.47}, "structure": {"cell": {"a": 5.525, "c": 10.609}, "sites": [["Pb", "2c", "1/3", "2/3", 0.25], ["Ac", "2b", 0, 0, 0], ["Ta", "2d", "2/3", "1/3", 0.25], ["O", "12i", 0.0233, 0.3842, 0.6426]], "relaxed_in": "r²SCAN", "starting_structure": "a calculated one from the Alexandria database"}, "ground_state": {"method": "r²SCAN", "program": "dft", "energy_above_hull_meV_per_atom": 71, "band_gap_eV": 2.55, "band_gap_with_spin_orbit_eV": 2.56, "magnetic_order": "none"}, "run_times": {"this_property": ["HSE06 single point with band energies (18 atoms, 48 k-points, bands at 4 k-points): 36 s on 32 vCPUs (Intel Xeon).", "HSE06 single point (18 atoms, 18 k-points): 14 s on 16 vCPUs (Intel Xeon).", "HSE06+SOC single point (18 atoms, 18 k-points): 3.9 min on 32 vCPUs (Intel Xeon).", "Together these used 2.5 vCPU-hours."]}}